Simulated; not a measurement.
{"step": "H2* + Cl* → HCl* + H*", "covered_by": "Cl*, 7 in the cell, or 7.7 a nm²", "face": "CoAl(110)", "about": "Part of a network of reactions for the thermal atomic layer deposition of CoAl on itself. The slab was cut from the crystal at rev-vdW-DF2's lattice (a = 2.839 Å), and is 6.2 Å thick, with its lowest 50% of atoms held and Al and Co outermost. It's the face that NiAl and RhAl have lowest in rev-vdW-DF2, and its surface energy is 5% above that of CoAl's own lowest, (210), at the middle of the film's range of chemical potentials. In rev-vdW-DF2's tests of this slab with Cl, CO and an adatom, a finer k-mesh than the energies' moved an energy of adsorption by up to 0.02 eV (0.8%), a wider cell (where the site was the same) by 0.006 eV (0.3%), and more held layers by 0.04 eV (1.9%), where the percentages are of those energies' mean size. The clean slab has no moment in rev-vdW-DF2, but r²SCAN+rVV10 has a magnetic state that is 41 meV an atom lower, which isn't used.", "method": "Plane-wave PAW DFT in our DFT code. rev-vdW-DF2 made the structures and vibrations, from starts that learned potentials proposed, and r²SCAN+rVV10, optB88-vdW and RPBE are single points on those structures. optB88-vdW is close kin to rev-vdW-DF2, so their agreement shows little. RPBE has no dispersion, so it binds large fragments too weakly, to the slab and to each other. A star marks what is adsorbed. Energies are electronic, with no zero-point energy unless they say so. PET-MAD ran with D3 dispersion. The slab is Al32Co32, with its lowest 32 atoms held, in a cell of 0.91 nm² by 27.5 Å, with a dipole correction. Its k-mesh is 2×2 shifted for structures and 3×3 shifted for energies, which are extrapolated from a Gaussian smearing of 0.2 eV. Each energy had a search for lower electronic states. rev-vdW-DF2's also tested for a magnet, and the other methods have spin only where it found one. In a bond or a structure the slab's atoms are marked (s) and the layer's (l), and z is from the slab's highest atom under the layer alone. Atoms count as bonded within 1.22 times the sum of their covalent radii plus 0.1 Å, and hollows of different stacking aren't told apart. Wavenumbers are with the slab held still, so by the reduced mass the stretch of a bond to one of its atoms is too low, by up to about half where that atom is much the lighter. The layer is held still too, so the stretch of a heavy atom's bond to one of its light atoms can be several times too low. The layer's copies are spectators, and whatever the equation names is added to them. Every structure has that same count, which stay whole on the slab but are arranged anew, and its energy is taken against the layer alone, as its own search arranged it, which needn't be the lowest way. What is added can squeeze the spectators into the rest of a small cell, which can cost more than on a wide face at this coverage. Only a metal atom that is added, bare or in a complex, may bond to spectators, and not if one of its ligands is their like. Any other bond to one counts as another species, and so as another step. Whether such a layer would form, or last at a process's temperature, isn't tested here. Each reactant and product is at its lowest found, in a cell of its own with the whole layer. But H2* was sought by landing the free molecule, so a lower form may lie behind a barrier. A path may pass through such a form, and the values still count from the given one.", "the_layer_alone_in_rev-vdW-DF2": {"copies_by_their_bonds": {"Cl to 2 Al and 1 Co": 6, "Cl to 1 Al and 2 Co": 1}}, "search": "The learned potential PET-MAD began 18 scans and 40 guesses with the bonds half made, tried tops in 64 further arrangements of the spectators, and refined the lowest. DFT tried 2 of its lowest paths, and a lower one may exist. Moves between sites, of the spectators too, are taken to be faster than the step.", "known_errors": ["Against 15 barriers of small molecules on Ru, Rh, Ir and NiAl, derived from measurements (three are those of functionals that match molecular beams, one of them RPBE), the mean absolute error was 0.41 eV (46% of the mean size) in rev-vdW-DF2, 0.50 (55%) in r²SCAN+rVV10, 0.35 (39%) in optB88-vdW and 0.16 (18%) in RPBE. On average rev-vdW-DF2 put the 7 from the gas 0.56 eV (77%) too low, the 5 splittings on the surface 0.29 eV (31%) too low and the 3 recombinations 0.28 eV (22%) too high. In rev-vdW-DF2, 29 differences between them of over 0.2 eV (0.87 on average) were 58% off, and 86% had the right sign. So rev-vdW-DF2 missed our pass mark (0.2 eV and 25%, with differences under 50% off and 85% right in sign). RPBE met it. Trends between faces are barely tested. No measured case had a halogen, a precursor or a large ligand, or was on Mo or a silicide.", "That check is of clean faces. Among spectators only two values were checked, water's binding among O on Ru and CO's barrier to burning among O on Rh (with 0.44 of a layer, against the measured 0.5), and the mean absolute error was 0.18 eV (20% of the mean size) in rev-vdW-DF2, 0.33 (37%) in r²SCAN+rVV10, 0.18 (21%) in optB88-vdW and 0.27 (30%) in RPBE. These are too few for a pass.", "A lower arrangement may exist. A fragment that is no step's reactant has seldom had such a start.", "Of 161 random states and tops on covered faces, a search twice as long from another seed found one lower by over 0.1 eV for 29 (18%), by 1.12 eV at most, and only a higher one for 25. It found one for 1 of the 2 that had none.", "In 14 random cases with no spin in the narrower cells, VASP's r²SCAN+rVV10 gave the saddles' heights over their two ends within 0.008 eV of this program's on average (1.0% of their mean size), and 0.04 eV at worst."], "outcome": "The top is a saddle that was converged on DFT's forces, with a negative curvature along its mode. DFT relaxations from its two sides gave the structures before and after it. Those could stop at 0.05 eV/Å, so either may be a shelf and no true minimum. It's the highest point of a path of several stages, not all of which DFT followed. The reactants are still whole on both sides of this saddle, so it only changes how they're bound. ", "top_above_the_reactants_eV": {"covered": {"rev-vdW-DF2": 0.87, "r²SCAN+rVV10": 0.69, "optB88-vdW": 0.89, "RPBE": 0.93, "range": "0.24 eV, 28% of their mean size (0.20 eV without RPBE)"}}, "top_above_the_products_eV": {"covered": {"rev-vdW-DF2": 0.6, "r²SCAN+rVV10": 0.62, "optB88-vdW": 0.52, "RPBE": 0.93, "range": "0.41 eV, 61% of their mean size (0.10 eV without RPBE)"}}, "reaction_energy_eV": {"covered": {"rev-vdW-DF2": 0.27, "r²SCAN+rVV10": 0.07, "optB88-vdW": 0.37, "RPBE": -0.01, "range": "0.38 eV, 211% of their mean size (0.30 eV without RPBE)", "signs": "too near zero to tell"}}, "rates": {"about": "By transition-state theory, at kT/h over the highest in free energy of the top and the two sides, with no tunnelling, diffusion or count of equivalent paths. Where two fragments meet, a constant is per site, and is to be multiplied by both coverages. The adsorbate's atoms vibrate harmonically on a rigid slab, with imaginary modes and those under 50 cm⁻¹ raised to that, which understates the entropy of what is loosely bound. They leave out the layer's own vibrations and the entropy of its arrangements.", "°C": [200, 300, 400], "forward": {"rev-vdW-DF2_zero_point_change_to_the_top_eV": 0.07, "rev-vdW-DF2_prefactor_over_the_top_at_300_°C_per_s": "2.1e+10", "log10_rate_constant_per_s": {"rev-vdW-DF2": [0.4, 2.1, 3.2], "r²SCAN+rVV10": [2.4, 3.7, 4.6], "optB88-vdW": [0.2, 1.9, 3.1], "RPBE": [-0.2, 1.6, 2.8], "range": [2.6, 2.1, 1.8], "range_without_RPBE": [2.2, 1.8, 1.5]}}, "backward": {"rev-vdW-DF2_zero_point_change_to_the_top_eV": 0.0, "rev-vdW-DF2_prefactor_over_the_top_at_300_°C_per_s": "3.6e+11", "log10_rate_constant_per_s": {"rev-vdW-DF2": [5.1, 6.3, 7.1], "r²SCAN+rVV10": [5.0, 6.2, 7.0], "optB88-vdW": [6.0, 7.0, 7.7], "RPBE": [1.6, 3.4, 4.6], "range": [4.4, 3.6, 3.1], "range_without_RPBE": [1.0, 0.8, 0.7]}}}, "in_rev-vdW-DF2": {"apart": {"H2*": "it lies clear of the slab", "Cl*": "Cl to 2 Al and 1 Co", "HCl*": "it lies clear of the slab", "H*": "H to 1 Al and 2 Co"}, "along_the_path": {"before": {"eV_against_the_top_on_the_structures_mesh": -0.91, "parting_H1–H2_Å": 0.75, "forming_H2–Cl3_Å": 3.43, "bonded": "Cl to 2 Al and 1 Co"}, "top": {"eV_against_the_top_on_the_structures_mesh": 0.0, "parting_H1–H2_Å": 0.76, "forming_H2–Cl3_Å": 2.7, "bonded": "Cl to 2 Al and 1 Co"}, "after": {"eV_against_the_top_on_the_structures_mesh": -0.57, "parting_H1–H2_Å": 0.89, "forming_H2–Cl3_Å": 2.7, "bonded": "H to 1 Co (×2); Cl to 2 Al and 1 Co"}}, "at_the_top": {"bonds_to_the_slab_Å": {"Cl3–Al(s)": [2.37, 2.37], "Cl3–Co(s)": [2.41]}, "own_bonds_Å": {"H1–H2": 0.76}, "bader_charge_e": -0.75, "bader_charges_e": {"H1": 0.01, "H2": -0.01, "Cl3": -0.75}, "work_function_eV": {"the_layer_alone": 5.37, "with_it": 5.35}, "moment_of_the_cell_μB": 1.56, "wavenumbers_cm-1": "349i 164 190 242 286 331 464 582 4142", "to_the_nearest_spectators_Å": ["H1–Cl(l) 2.46", "H2–Cl(l) 2.47", "H1–Cl(l) 2.86"], "structure_Å": "H1 0.00 0.00 2.14; H2 0.46 0.60 2.06; Cl3 2.39 -1.25 1.67; Al(s) 2.86 0.22 -0.13; Al(s) 1.17 -2.18 -0.14; Co(s) 3.68 -2.16 -0.15; Cl(l) -1.85 -1.58 1.82; Cl(l) 1.29 2.92 1.81; Cl(l) -2.08 1.92 1.72"}}, "notes": ["The clean face's top is no saddle.", "The two faces' tops are bound in unlike ways, so their difference includes a change of path."], "doubts": ["Some of these results are doubtful; see the notes after them."], "notes_on_the_results": {"doubts": ["On PET-MAD 17 of 56 starts of H2* broke up, so it may split where it reaches the slab, as most of those starts put it in a ready hole in the layer. Its state is only the lowest that stayed whole.", "The top has a moment, but r²SCAN+rVV10 would make the whole slab a magnet. So that method ran without spin, and its energy includes rev-vdW-DF2's change with spin, of -0.03 eV."]}, "run_times": ["a search for a fragment's layers with the learned potential PET-MAD (80 atoms): 1,915 s on 16 vCPUs (AMD EPYC).", "anneals by molecular dynamics, and relaxations with a learned potential, and not DFT (71 atoms): 99 s on one shared H100.", "relaxations with a learned potential, and not DFT (71 atoms): 1 s on one shared H100.", "rev-vdW-DF2 relaxation of a slab in our DFT code, 4 runs (71 atoms): 44 to 106 s each on 16 vCPUs (AMD EPYC).", "rev-vdW-DF2 single point on a slab in our DFT code, with a search for lower electronic states, 5 runs (71 to 74 atoms): 14 to 1,680 s each on 16 vCPUs (AMD EPYC, Intel Xeon).", "a search for a fragment's poses with the learned potential PET-MAD (66 atoms): 167 s on 16 vCPUs (AMD EPYC).", "a search for a step's saddles with the learned potential PET-MAD, 3 runs (67 to 74 atoms): 1,646 to 3,160 s each on 16 vCPUs (AMD EPYC, Intel Xeon).", "a search for a fragment's poses among spectators with the learned potential PET-MAD (73 atoms): 229 s on 16 vCPUs (Intel Xeon).", "rev-vdW-DF2 search for a saddle and its ends in our DFT code, with the learned potential PET-MAD choosing the steps, 3 runs (74 atoms): 107 to 723 s each on 16 vCPUs (AMD EPYC, Intel Xeon).", "r²SCAN+rVV10 single point on a slab in our DFT code, with a search for lower electronic states, 2 runs (71 to 74 atoms): 130 to 224 s each on 16 vCPUs (Intel Xeon).", "optB88-vdW single point on a slab in our DFT code, with a search for lower electronic states, 2 runs (71 to 74 atoms): 32 to 653 s each on 16 vCPUs (AMD EPYC, Intel Xeon).", "RPBE single point on a slab in our DFT code, with a search for lower electronic states, 2 runs (71 to 74 atoms): 65 to 292 s each on 16 vCPUs (AMD EPYC, Intel Xeon).", "rev-vdW-DF2 force constants of an adsorbate by finite differences in our DFT code (74 atoms): 679 s on 16 vCPUs (Intel Xeon)."]}